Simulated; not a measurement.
{"formula": "K2S", "space_group": "Fm-3m", "property": "relaxed structure and ground state", "method": {"name": "r²SCAN+D4", "program": "dft", "in_general": "The crystal is relaxed with density functional theory in a plane-wave PAW code, using r²SCAN+D4, with spin. That is r²SCAN, a meta-GGA functional, with the D4 correction for dispersion forces. DFT starts from a learned potential's guess (PET-MAD or PET-OMat) where that lies near the starting structure, and from the starting structure too where the guess goes far. A few collinear magnetic orders are tried wherever a moment survives, and the relaxation keeps the starting symmetry unless such an order lowers it. All this is at 0 K, for perfectly ordered crystals, without zero-point energy, spin–orbit coupling or a Hubbard U. D4 adds an attraction between pairs of atoms, whose strength goes by their elements, their numbers of neighbours and their estimated charges, and a term for triples. For many elements the pairs' strength can change abruptly with the number of neighbours, which put steps of up to 40 meV per atom in the energies of their measured crystals as we scaled the cells. Such steps turned up with Be, Na, Mg, K, Ca, Cr, Mn, Fe, Co, Ni, Rb, Sr, Tc, Ru, Pd, In, Sn, Cs, Ba, Eu, Re, Os, Tl and Pb, though seldom with some of them. Smaller ones, of up to about 7 meV per atom, also turned up with some of the other elements, most often Mo and W."}, "notes": ["The dispersion term of r²SCAN+D4 can change abruptly with an atom's number of neighbours. As we scaled measured crystals' cells, this put steps of up to 12 meV per atom in the energies of some with K. We didn't check this crystal or its elements' references for such a step. One could make its cell and energy wrong."], "values": {"volume_Å3_per_atom": 33.53, "density_g_per_cm3": 1.82, "formation_energy_eV_per_atom": -1.255, "band_gap_eV": 2.78, "least_direct_gap_eV": 2.98, "magnetic_order": "none"}, "structure": {"cell": {"a": 7.382}, "sites": [["K", "8c", 0.25, 0.25, 0.25], ["S", "4a", 0, 0, 0]], "relaxed_in": "r²SCAN+D4", "starting_structure": "a measured one from the Crystallography Open Database", "before_relaxation": {"space_group": "Fm-3m", "cell": {"a": 7.391}, "sites": [["K", "8c", 0.25, 0.25, 0.25], ["S", "4a", 0, 0, 0]]}}, "measured": ["Measured at an unlisted temperature: a = 7.391 Å (Zintl et al., Zeitschrift für Elektrochemie und angewandte physikalische Chemie 40, 588, 1934; COD 1011375). Cells that old were often given in kX units, and so may be 0.2% too short. The relaxed volume is 0.4% smaller."], "notes_on_the_results": {"notes": ["Relaxed K₂S: space group Fm-3m, 3 atoms in the primitive cell, 33.53 Å³ per atom, 1.82 g/cm³", "Neighbours: K has 4 S at 3.20 Å [KS₄ tetrahedron]. S has 8 K at 3.20 Å [SK₈ cube]. The shortest K–K distance is 3.69 Å.", "Formation energy: −1.255 eV per atom, from bcc K (space group Im-3m) and orthorhombic S₈ (space group Fddd).", "Magnetism: no moments survive from a start with parallel spins.", "Band gap (r²SCAN+D4): 2.78 eV, indirect, from X to Γ. The least direct gap is 2.98 eV, at Γ."]}, "run_times": {"this_calculation": ["r²SCAN+D4 single point, 2 runs (3 atoms): 1 s (7×7×7 k-mesh) and 3 s (5×5×5 k-mesh, spin-polarised) on 4 vCPUs (AMD EPYC).", "r²SCAN+D4 relaxation (3 atoms, 5×5×5 k-mesh, 4 steps): 3 s on 4 vCPUs (AMD EPYC).", "r²SCAN+D4 single point with band energies, 2 runs (3 atoms, 5×5×5 k-mesh): 1 s (bands at 30 k-points) and 2 s (bands at 5 k-points) on 4 vCPUs.", "Together these used 40 vCPU-seconds."]}}